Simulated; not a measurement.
{"formula": "SrIrP", "space_group": "P2_13", "property": "electron–phonon coupling and superconductivity", "method": {"name": "Harmonic phonons and their coupling to the electrons by linear response in PBEsol, with spin–orbit coupling, and then the isotropic Eliashberg equations, with an assumed μ* of 0.13, the conventional value (arXiv:cond-mat/9604124), which we take at the phonons' root mean square energy", "program": "dft", "known_error": "In our tests on 11 heavy superconductors it gave 0.4 to 3.4 times the measured transition temperatures, and typically 0.8 times."}, "notes": ["The mesh of phonons stands for a supercell 13 Å wide. The electrons' smearing of 0.4 eV, with which the phonons were calculated, can hide a weak charge-density wave. For the sums over the Fermi surface, the phonons and their coupling were interpolated onto a much denser mesh.", "A transition temperature of zero means that none was found down to 0.1 K.", "It's in PBEsol since we don't run r²SCAN's linear response with spin–orbit coupling."], "caution": "Some of these results are doubtful; see the notes after them.", "structure": {"cell": {"a": 6.341}, "sites": [["Sr", "4a", 0.1211, 0.1211, 0.1211], ["Ir", "4a", 0.4082, 0.4082, 0.4082], ["P", "4a", 0.84, 0.84, 0.84]], "relaxed_in": "r²SCAN", "starting_structure": "a calculated one from the Materials Project"}, "values": {"electron_phonon_coupling_lambda": 0.26, "lambda_by_the_element_that_moves": {"Sr": 0.06, "Ir": 0.1, "P": 0.1}, "three_lowest_branches_share_of_lambda_percent": 16, "most_strongly_coupled_share_of_the_zone_that_gives_half_of_lambda_percent": 40, "superconducting_temperature_K": 0.0, "superconducting_temperature_at_other_mu_star_K": {"0.10": 0, "0.16": 0}, "superconducting_temperature_anisotropic_K": 0.0, "sommerfeld_coefficient_with_phonon_enhancement_mJ_per_K2_per_mol_of_formula_units": 2.0, "states_of_both_spins_at_fermi_level_per_eV_per_atom": 0.23, "plasma_energy_eV": 2.3, "root_mean_square_fermi_speed_1e6_m_per_s": 0.44, "coupling_weighted_logarithmic_mean_phonon_energy_meV": 16, "coupling_weighted_root_mean_square_phonon_energy_meV": 25, "lambda_times_mean_square_phonon_energy_meV2": 160, "phonon_energy_below_which_half_of_lambda_lies_meV": 15, "highest_phonon_energy_meV": 52}, "ground_state": {"method": "r²SCAN", "program": "dft", "energy_above_hull_meV_per_atom": 0, "magnetic_order": "none"}, "notes_on_the_results": {"notes": ["The values aren't for the structure given, but for the one to which it relaxes again in PBEsol without spin–orbit coupling, where its volume is 1.9% smaller.", "With an eighth of the points on the mesh for the Fermi surface, λ comes out 1% lower. The full mesh's density of states is within 3% of the converged one. The phonons' own mesh wasn't refined."]}, "run_times": {"this_property": ["PBEsol single point, 2 runs (12 atoms): 7 s (54 k-points) and 17 s (432 k-points) on 4 vCPUs (AMD EPYC).", "PBEsol relaxation (12 atoms, 250 k-points, 4 steps): 19 s on 4 vCPUs (AMD EPYC).", "PBEsol+SOC DFPT electron–phonon coupling with its ground state, Boltzmann resistivity and Eliashberg equations (12 atoms, 6×6×6 k-mesh, 2×2×2 q-mesh, 14×14×14 fine k- and q-mesh): 12 min on 60 vCPUs (AMD EPYC).", "Together these used 12 vCPU-hours."]}}